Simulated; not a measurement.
{"fragment": "NbH3Cp2", "formula": "NbC10H13", "abbreviations": {"Cp": "cyclopentadienyl, C5H5"}, "face": "NbSi₂(10-12)", "about": "Part of a network of reactions for the thermal atomic layer deposition of NbSi2 on itself. The slab was cut from the crystal at rev-vdW-DF2's lattice (a = 4.810, c = 6.607 Å), and is 7.6 Å thick, with its lowest 52% of atoms held and Si outermost. In rev-vdW-DF2 it had the lowest surface energy, by only 1 to 3%, of 24 endings of 6 low-index faces that aren't polar, each in its smallest cell, at chemical potentials midway between those of the film's equilibria with its two neighbouring solids. In rev-vdW-DF2's tests of this slab with Cl, CO and an adatom, a finer k-mesh than the energies' moved an energy of adsorption by up to 0.006 eV (0.5%), a wider cell (where the site was the same) by 0.01 eV (1.0%), and more held layers by 0.03 eV (2.5%), where the percentages are of those energies' mean size.", "method": "Plane-wave PAW DFT. rev-vdW-DF2 made the structures and vibrations, from starts that learned potentials proposed, and r²SCAN+rVV10, optB88-vdW and RPBE are single points on those structures. optB88-vdW is close kin to rev-vdW-DF2, so their agreement shows little, and RPBE has no dispersion, so it binds large fragments too weakly. A star marks what is adsorbed. Each fragment is alone in its cell on a clean face, where a film that grows is crowded and rough. Energies are electronic, with no zero-point energy unless they say so. The slab is Nb36Si80, with its lowest 60 atoms held, in a cell of 2.05 nm² by 27.5 Å, with a dipole correction. Its k-mesh is 2×2 shifted for structures and 2×2 shifted for energies, which are extrapolated from a Gaussian smearing of 0.2 eV. Each energy had a search for lower electronic states. rev-vdW-DF2's also tested for a magnet, and the other methods have spin only where it found one. Free molecules and solids were relaxed in rev-vdW-DF2 too, in cells and meshes of their own, and each method has one cutoff for them and the slab. Atoms count as bonded within 1.22 times the sum of their covalent radii plus 0.1 Å, and hollows of different stacking aren't told apart. Wavenumbers are with the slab held still, so by the reduced mass the stretch of a bond to one of its atoms is too low, by up to about half where that atom is much the lighter.", "search": "The learned potential PET-MAD relaxed 112 starts, which were made by docking it at random sites. It then tried 96 changes to the lowest. Another learned potential relaxed 144 more starts. DFT relaxed 4 of the proposed structures.", "known_errors": ["Against 9 binding energies of H, O and small molecules on Ru, Rh and Ir, derived from measurements, the mean absolute error was 0.33 eV (29% of the mean size) in rev-vdW-DF2, 0.49 (43%) in r²SCAN+rVV10, 0.33 (29%) in optB88-vdW and 0.29 (25%) in RPBE. In rev-vdW-DF2, all of them were too strong. RPBE's error is mostly that of NH₃ and two alkanes, which it binds too weakly or not at all. In rev-vdW-DF2, 7 differences between them of over 0.2 eV (0.61 on average) were 25% off, and 100% had the right sign. So rev-vdW-DF2 missed our pass mark (0.2 eV and 25%, with differences under 50% off and 85% right in sign). Trends between faces are barely tested. No measured case had a halogen, a precursor or a large ligand, or was on Mo or a compound.", "In all 26 whole reactions that were checked against tabulated enthalpies (of metal halides, carbonyls and RuO₄), all four methods put the way from the gaseous precursor to the film too far uphill, by a mean 1.6 to 1.9 eV a molecule (47% to 57% of the mean size). Their spread doesn't show this error, and how it's shared among the steps is unknown.", "A random 75 early fragments were searched again, about three times as hard and from another seed. In rev-vdW-DF2 that found a state over 0.1 eV lower (3% of a mean formation energy) in 6 of them, by at most 0.8 eV. The larger ones among them had had about 50 to 65 starts on PET-MAD, where later ones have 112."], "first_starts_that_became_something_else_on_PET-MAD": {"NbHCp2(H2)*": 27, "NbH2Cp2* + H*": 18, "NbH3(Cp)* + (Cp)*": 2, "NbHCp2* + 2 H*": 1, "others": 3}, "adsorption_energy_eV": {"reaction": "NbH3Cp2(g) → NbH3Cp2*", "rev-vdW-DF2": -1.51, "r²SCAN+rVV10": -1.64, "optB88-vdW": -1.54, "RPBE": -0.16, "range": "1.48 eV, 122% of their mean size (0.13 eV without RPBE)", "signs": "agree"}, "formation_energy_eV": {"reaction": "Nb(solid) + 10 CH4(g) → NbH3Cp2* + 13.5 H2(g)", "rev-vdW-DF2": 9.3, "r²SCAN+rVV10": 10.39, "optB88-vdW": 9.23, "RPBE": 12.07, "range": "2.84 eV, 28% of their mean size (1.16 eV without RPBE)", "signs": "agree"}, "desorption": {"about": "Whole, by detailed balance with an ideal gas, assuming that every collision sticks with no barrier, on 15 sites a nm². It may react sooner. The adsorbate's atoms vibrate harmonically on a rigid slab, with imaginary modes and those under 50 cm⁻¹ raised to that, which understates the entropy of what is loosely bound.", "°C": [200, 300, 400], "rev-vdW-DF2_zero_point_change_on_adsorbing_eV": -0.01, "free_energy_of_adsorption_at_10_Pa_eV": {"rev-vdW-DF2": [-0.15, 0.12, 0.39], "r²SCAN+rVV10": [-0.29, -0.02, 0.26], "optB88-vdW": [-0.19, 0.08, 0.36]}, "log10_rate_constant_per_s": {"rev-vdW-DF2": [2.1, 4.8, 6.6], "r²SCAN+rVV10": [0.6, 3.5, 5.6], "optB88-vdW": [1.7, 4.4, 6.3], "range": [1.5, 1.3, 1.0]}, "unbound_at_this_structure_or_too_weakly_bound_for_a_rate_in": ["RPBE"]}, "in_rev-vdW-DF2": {"bonded": "H to 1 Si; H to 1 Nb", "bonds_to_the_slab_Å": {"H22–Si(s)": [1.74], "H23–Nb(s)": [2.0]}, "own_bonds_Å": {"Nb1–C2": 2.41, "Nb1–C4": 2.39, "C2–C4": 1.43, "Nb1–C6": 2.41, "C4–C6": 1.43, "Nb1–C8": 2.4, "C6–C8": 1.42, "Nb1–C10": 2.41, "C2–C10": 1.42, "C8–C10": 1.43, "Nb1–C12": 2.4, "Nb1–C14": 2.4, "C12–C14": 1.42, "Nb1–C16": 2.37, "C14–C16": 1.42, "Nb1–C18": 2.38, "C16–C18": 1.43, "Nb1–C20": 2.4, "C12–C20": 1.42, "C18–C20": 1.42, "Nb1–H22": 1.86, "Nb1–H23": 1.9, "Nb1–H24": 1.74}, "bader_charge_e": 0.02, "bader_charges_e": {"Nb1": 1.69, "C2": -0.13, "C4": -0.14, "C6": -0.11, "C8": -0.15, "C10": -0.13, "C12": -0.14, "C14": -0.1, "C16": -0.14, "C18": -0.14, "C20": -0.12}, "work_function_eV": {"clean": 4.98, "with_it": 3.59}, "d_band_centre_of_the_bonded_atoms_when_clean_eV": 0.64, "largest_move_of_a_slab_atom_Å": 0.25, "wavenumbers_cm-1": "41 47 54 75 80 91 100 129 169 291 302 338 363 368 378 424 555 589 595 600 606 668 736 750 809 819 822 824 826 828 829 832 837 843 899 906 909 920 932 995 998 1004 1005 1043 1047 1049 1057 1115 1117 1242 1243 1351 1354 1360 1365 1412 1413 1419 1420 1423 1512 1797 3098 3099 3104 3120 3137 3142 3148 3153 3158 3163", "poses_and_their_eV_above_it_on_the_structures_mesh": [["H to 1 Si; H to 1 Nb", 0.0], ["Nb to 1 Si; H to 1 Nb; H to 1 Si", 0.06], ["Nb to 2 Nb and 2 Si; C to 1 Si (×2); H to 1 Nb; H to 1 Si; H to 2 Nb", 0.37], ["Nb to 1 Nb and 2 Si; C to 1 Si; C to 1 Nb; H to 1 Nb (×2)", 0.4]], "structure_Å": "Nb1 0.00 0.00 2.92; C2 -0.46 -1.80 4.46; H3 -1.23 -1.71 5.21; C4 0.91 -1.43 4.60; H5 1.37 -1.01 5.50; C6 1.59 -1.75 3.39; H7 2.65 -1.61 3.19; C8 0.63 -2.28 2.49; H9 0.82 -2.62 1.47; C10 -0.64 -2.32 3.15; H11 -1.56 -2.69 2.71; C12 -0.63 2.30 2.64; H13 -0.45 2.82 1.70; C14 0.28 2.24 3.74; H15 1.25 2.73 3.79; C16 -0.33 1.46 4.76; H17 0.09 1.24 5.73; C18 -1.63 1.06 4.30; H19 -2.35 0.47 4.85; C20 -1.81 1.58 2.99; H21 -2.68 1.46 2.35; H22 -1.24 -0.39 1.60; H23 0.85 0.51 1.30; H24 1.64 0.57 2.82; Si(s) -1.28 -0.87 -0.07; Nb(s) 1.08 0.37 -0.68"}, "run_times": ["a search for a fragment's poses with the learned potential PET-MAD (140 atoms): 2,262 s on 16 vCPUs (AMD EPYC).", "relaxations with a learned potential, and not DFT (140 atoms): 47 s on one shared H100.", "rev-vdW-DF2 relaxation of a slab, 5 runs (116 to 140 atoms): 73 to 1,186 s each on 16 vCPUs (AMD EPYC, Intel Xeon).", "rev-vdW-DF2 single point on a slab, with a search for lower electronic states, 4 runs (116 to 140 atoms): 57 to 1,784 s each on 16 vCPUs (AMD EPYC, Intel Xeon).", "r²SCAN+rVV10 single point on a slab, with a search for lower electronic states, 2 runs (116 to 140 atoms): 219 to 224 s each on 16 vCPUs (AMD EPYC).", "optB88-vdW single point on a slab, with a search for lower electronic states, 2 runs (116 to 140 atoms): 65 to 73 s each on 16 vCPUs (AMD EPYC).", "RPBE single point on a slab, with a search for lower electronic states, 2 runs (116 to 140 atoms): 40 to 41 s each on 16 vCPUs (AMD EPYC).", "rev-vdW-DF2 force constants of an adsorbate by finite differences in the DFT code, 4 runs (140 atoms): 983 to 7,894 s each on 16 vCPUs (AMD EPYC, Intel Xeon)."]}